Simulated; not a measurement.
{"formula": "YbCuSb", "space_group": "P6_3/mmc", "property": "Seebeck coefficient against doping and temperature", "of": {"carriers": "holes"}, "method": {"name": "Boltzmann equation at a constant relaxation time, on r²SCAN's bands with spin–orbit coupling", "program": "The DFT code and BoltzTraP2 26.3.1", "known_error": "In our tests on six undoped semimetals at 300 K, it had the wrong sign in four, and missed the measured coefficients by 9 to 177 μV/K. In later tests with the DFT code on ScAs and WSi₂, whose bands overlap by over 1 eV, it had the right signs, and missed their small coefficients by up to 7 μV/K. Our only test on a doped crystal whose bands overlap by over 0.1 eV in r²SCAN was Cu₃SbSe₄, which is really a semiconductor, and there it missed measured coefficients by up to 340 μV/K."}, "notes": ["BoltzTraP2 interpolated the bands from 727 k-points that symmetry leaves distinct, and misses further points near the edges by about 2 meV.", "Each mass is that of one parabolic band with as many holes and the same conductivity or Seebeck coefficient. Those are of the holes alone, and count the undoped crystal's own among them. The Seebeck mass is null where no such band was found.", "The values without an axis are for grains of all orientations side by side.", "While one sign of carrier conducts, the coefficient depends on how the relaxation time changes with energy, and not on its length. The second set of values has scattering in proportion to the density of states, which in doped crystals missed measurements by more, nearly always falling short, and sometimes had the wrong sign. Among undoped semimetals it had the measured sign in CoSi, NbP, NbAs, TaAs and ScAs, but on r²SCAN's bands not in Fe₂VAl.", "Doping only moves the Fermi level in the static crystal's bands, which is crude at 10²¹ per cm³. Phonon drag and polarons are left out, and whether the crystal can be so doped or so heated isn't calculated.", "The remaining notes are on the crystal's structure and ground state.", "r²SCAN binds trivalent Yb too weakly, by about 0.6 eV for each Yb atom beyond its usual error, and divalent YbCl₂ by 0.4, in our tests against measurement."], "caution": "Some of these results are doubtful; see the notes after them.", "structure": {"cell": {"a": 4.425, "c": 7.894}, "sites": [["Yb", "2a", 0, 0, 0], ["Cu", "2c", "1/3", "2/3", 0.25], ["Sb", "2d", "1/3", "2/3", 0.75]], "relaxed_in": "r²SCAN", "starting_structure": "a calculated one from the Materials Project"}, "values": {"net_doping_per_cm3": [1e+18, 1e+19, 1e+20, 1e+21], "seebeck_coefficient_microvolt_per_K": {"300 K": [-53, -53, -54, -62], "600 K": [-71, -71, -71, -76], "900 K": [-80, -80, -80, -84]}, "seebeck_coefficient_with_scattering_by_density_of_states_microvolt_per_K": {"300 K": [-68, -69, -71, -91], "600 K": [-61, -62, -62, -71], "900 K": [-60, -60, -61, -65]}, "seebeck_coefficient_by_axis_microvolt_per_K": {"a": {"300 K": [-56, -56, -57, -68], "600 K": [-67, -67, -68, -74], "900 K": [-71, -71, -71, -75]}, "c": {"300 K": [-13, -13, -12, -9], "600 K": [-104, -104, -104, -98], "900 K": [-142, -142, -142, -144]}}, "conductivity_over_relaxation_time_1e18_per_ohm_m_s": {"300 K": [75, 74, 73, 62], "600 K": [110, 110, 110, 100], "900 K": [140, 140, 140, 140]}, "conductivity_over_relaxation_time_by_axis_1e18_per_ohm_m_s": {"a": {"300 K": [100, 100, 100, 84], "600 K": [150, 150, 150, 140], "900 K": [190, 190, 190, 180]}, "c": {"300 K": [18, 18, 18, 17], "600 K": [29, 29, 28, 26], "900 K": [56, 56, 55, 50]}}, "undoped_seebeck_coefficient_microvolt_per_K": {"300 K": -53, "600 K": -71, "900 K": -80}, "undoped_seebeck_coefficient_with_scattering_by_density_of_states_microvolt_per_K": {"300 K": -68, "600 K": -61, "900 K": -60}, "undoped_seebeck_coefficient_by_axis_microvolt_per_K": {"a": {"300 K": -56, "600 K": -67, "900 K": -71}, "c": {"300 K": -13, "600 K": -104, "900 K": -142}}, "undoped_conductivity_over_relaxation_time_1e18_per_ohm_m_s": {"300 K": 75, "600 K": 110, "900 K": 140}, "undoped_conductivity_over_relaxation_time_by_axis_1e18_per_ohm_m_s": {"a": {"300 K": 100, "600 K": 150, "900 K": 190}, "c": {"300 K": 18, "600 K": 29, "900 K": 56}}, "undoped_carriers_of_each_sign_per_cm3": {"300 K": 1.1e+21, "600 K": 2e+21, "900 K": 3.3e+21}, "fermi_level_below_the_valence_band_top_eV": {"300 K": [0.44, 0.44, 0.44, 0.46], "600 K": [0.37, 0.37, 0.38, 0.39], "900 K": [0.31, 0.31, 0.32, 0.33]}, "conductivity_mass_in_electron_masses": {"300 K": [1.9, 1.9, 2.1, 3.3], "600 K": [4.2, 4.2, 4.3, 5.6], "900 K": [8.2, 8.2, 8.3, 9.6]}, "seebeck_mass_in_electron_masses": {"300 K": [null, null, null, null], "600 K": [0.48, 0.48, 0.47, 0.4], "900 K": [1.1, 1.1, 1.1, 1.1]}, "overlap_of_these_bands_eV": 0.55}, "ground_state": {"method": "r²SCAN", "program": "dft", "energy_above_hull_meV_per_atom": 0, "magnetic_order": "none"}, "notes_on_the_results": {"notes": ["The undoped crystal's own electrons and holes change the coefficient by 10 μV/K or more up to 10²¹ per cm³ at 300 K, up to 10²¹ at 600 K and up to 10²¹ at 900 K, and the second set's often at heavier doping and lower temperature too. Those values, of which some even have their sign reversed, hang on the overlap, and on giving electrons and holes the same relaxation time. r²SCAN can close a real gap.", "The bands have an overlap of 0.55 eV, against an overlap of 0.69 eV without spin–orbit coupling. A narrow gap or an overlap can change much with the method, and these results with it. r²SCAN puts empty f bands too low and filled ones too high, so these results would be unreliable if the narrow f bands of Yb lay near a band edge, which this calculation doesn't tell.", "Within 0.3 eV of their top, the valence bands have maxima at Γ (one valley) and at Γ (one valley, 0.03 eV lower).", "If the real crystal has a gap, even HSE06 may leave it too narrow or closed, since the structure was relaxed without one, which can move the bonds that set it.", "The undoped values hang on the overlap, and the coefficient above all on the assumption that electrons and holes have the same relaxation time.", "No doping that was calculated gives the coefficient the carriers' own sign, so they have no power factor.", "The remaining notes are on the crystal's structure and ground state.", "The crystal's relaxation began in space group P6_3mc with 6 atoms in the primitive cell, and ended within 0.03 Å of the higher symmetry of space group P6_3/mmc.", "r²SCAN puts ytterbium's filled 4f states too high, which often closes a gap. In that functional the crystal's electrons nearly fill whole bands, so the real one may well be a semiconductor.", "Spin–orbit coupling takes the ground state's density of states at the Fermi level from 0.25 to 1.56 per eV per atom. So large a change may come from a sharp peak, and is then unreliable."]}, "run_times": {"this_property": ["r²SCAN+SOC single point with band energies, 4 runs (6 atoms, 600 k-points): from 16 s (bands at 36 k-points) to 66 s (bands at 255 k-points) on 16 vCPUs (AMD EPYC), summing to 2.9 min.", "BoltzTraP2, band interpolation and Boltzmann transport (6 atoms, 17 bands, 727 irreducible k-points): 46 s on 4 vCPUs (AMD EPYC).", "BoltzTraP2, band interpolation and search for valleys (6 atoms, 17 bands, 727 irreducible k-points): 32 s on 4 vCPUs (AMD EPYC).", "Together these used 52 vCPU-minutes."]}}